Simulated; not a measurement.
{"material": "amorphous As₃₀Ge₂₄Te₂₆Se₂₀", "nominal_atomic_percent": {"As": 30.0, "Ge": 24.0, "Se": 20.0, "Te": 26.0}, "how_its_cells_were_made": "A learned potential (a NEP) cooled 6 melts of about 100 atoms (starting temperature 1200 K) at 0.7 K/ps, under 0.3 GPa, and another, PET-MAD, annealed them. VASP, in r²SCAN+rVV10 without spin, then relaxed each glass's atoms and volume at 0 K. The melts were cooled under a load, which was chosen to bring six trial glasses near their measured densities. So fast a quench leaves more disorder than a real glass has, and the composition may really crystallise or unmix.", "cells": 6, "density": {"method": "The volume that VASP's r²SCAN+rVV10 gave after the learned potential's quench.", "known_error": "It was about 4% under the measured density in 32 chalcogenide glasses and films.", "g_per_cm3": 4.92}, "thermal_conductivity": {"method": "Calculated by the harmonic theory of Allen and Feldman, in r²SCAN+rVV10 without spin, by our plane-wave PAW DFT code. That relaxed each cell's atoms again at its volume, to 0.003 eV/Å, and found its force constants by perturbation theory, at 300 eV and Γ. They were interpolated to 4×4×4 wavevectors, with the long-ranged forces of the Born charges. Those forces are left out in cell 1, and the levels there are smeared by 0.05 eV. A mode's diffusivity sums its couplings to the others by the heat flux, and we gave that sum's delta function a Gaussian's standard deviation of 0.38 to 0.39 meV, which is four spacings of the lower half of the modes. The modes have Bose–Einstein statistics, and the structure is frozen at every temperature. Anharmonicity, the long free paths of sound waves, any electrons' heat and a film's interfaces are left out.", "known_error": "It usually reads low, and it failed its check on changes. For about 35 chalcogenide glasses and films at room temperature, it gave a median of about 0.75 of the measured value, and 0.6 to 1.15 for eight in ten. Most bulk selenides read about 0.7, as did Ge₂Sb₂Te₅, the best-measured film, while one laboratory's films and two Te-rich glasses mostly read high. It followed the changes among bulk Ge–Ga–Se glasses, but among like tellurides it did worse than assuming none. Other temperatures are unchecked, and many such glasses soften or crystallise below 600 K.", "numerical_tests": "In tests on about ten chalcogenide cells, another k-point moved the value at 300 K by up to 4%, and the recommended 500 eV by about 1% at most. Leaving out the Born charges' forces lowered it by 2 to 6%. VASP's force constants, with our own sum, gave 7% more in one cell. Twice the atoms moved GeSe₂'s by −1 ± 3%.", "at_300_k_w_per_m_k": 0.146, "its_standard_error_over_the_cells": 0.002, "by_cell_at_300_k_w_per_m_k": {"1": 0.144, "2": 0.148, "3": 0.143, "4": 0.146, "5": 0.153, "6": 0.14}, "thermal_diffusivity_at_300_k_mm2_per_s": 0.111, "by_temperature_w_per_m_k": {"100 K": 0.133, "150 K": 0.141, "200 K": 0.143, "250 K": 0.145, "300 K": 0.146, "400 K": 0.147, "500 K": 0.147, "600 K": 0.147}, "notes_on_the_results": {"cautions": ["Cell 1: Its response to a field was very uneven, or off by over 10% by the program's estimate, so it was run again without the field."]}}, "minimum_thermal_conductivity": {"method": "Cahill and Pohl's formula, for comparison, with the speeds of sound from Voigt's averages of VASP's r²SCAN+rVV10 elastic constants. For those a learned potential proposed how the ions follow a strain.", "known_error": "It reads high. For about 35 chalcogenides, the value at 300 K was a median 1.3 times the measured one, and 1.1 to 2.1 for eight in ten. Such cells' Young's moduli average about 14% under the measured ones, so the speeds are probably a little low.", "longitudinal_and_transverse_speeds_km_per_s": [2.45, 1.34], "at_300_k_w_per_m_k": 0.29, "at_high_temperature_w_per_m_k": 0.3}, "thermodynamics": {"method": "Our harmonic sums over the same r²SCAN+rVV10 modes of our DFT code, at constant volume.", "known_error": "They weren't checked against measurements. They leave out anharmonicity, expansion, the glass transition and the configurational entropy.", "heat_capacity_j_per_g_k": {"100 K": 0.2, "150 K": 0.236, "200 K": 0.254, "250 K": 0.263, "300 K": 0.268, "400 K": 0.273, "500 K": 0.276, "600 K": 0.277}, "vibrational_entropy_at_300_k_j_per_k_and_mole_of_atoms": 41.8, "zero_point_energy_mev_per_atom": 25.4}, "vibrations": {"method": "Our sums over the same harmonic r²SCAN+rVV10 modes and Allen–Feldman diffusivities of our DFT code, with the cells pooled. A participation ratio is 1 where all atoms share a mode's energy equally.", "known_error": "They weren't checked against measurements. In four cells of various glasses, VASP's wavenumbers agreed within about 5 cm⁻¹ (root mean square). So small a cell describes the lowest band poorly, and overstates a localised mode's participation ratio.", "columns": ["per cent of the modes", "their mean diffusivity in mm²/s", "per cent of the conductivity at 300 K", "their mean participation ratio at Γ", "per cent of the infrared intensity at Γ, by the Born charges of cells 2, 3, 4, 5 and 6"], "by_wavenumber_per_cm": {"0 to 20": [2.0, 0.527, 10.1, 0.33, 0.3], "20 to 40": [8.6, 0.302, 24.6, 0.39, 1.9], "40 to 60": [11.4, 0.212, 22.7, 0.42, 2.8], "60 to 80": [11.9, 0.159, 17.8, 0.45, 4.1], "80 to 100": [10.2, 0.116, 11.1, 0.42, 5.3], "100 to 120": [6.9, 0.072, 4.6, 0.33, 2.7], "120 to 140": [4.2, 0.034, 1.3, 0.19, 4.5], "140 to 160": [3.7, 0.02, 0.7, 0.13, 5.1], "160 to 180": [5.1, 0.019, 0.9, 0.12, 8.2], "180 to 200": [5.8, 0.018, 0.9, 0.11, 10.6], "200 to 220": [8.1, 0.027, 1.9, 0.16, 13.7], "220 to 240": [8.1, 0.025, 1.7, 0.15, 14.8], "240 to 260": [7.0, 0.019, 1.1, 0.12, 12.6], "260 to 280": [4.6, 0.012, 0.5, 0.09, 7.9], "280 to 300": [2.1, 0.005, 0.1, 0.05, 5.1], "300 to 320": [0.2, 0.001, 0.0, 0.03, 0.3]}}, "dielectric_response": {"method": "Perturbation theory in r²SCAN+rVV10 by our DFT code, on one shifted k-point, with the ions' part from the harmonic modes at Γ. One soft mode can dominate that part in a cell, so these are medians over cells 2, 3, 4, 5 and 6.", "known_error": "These weren't checked against measurements, and defect levels in a quenched cell's gap can inflate them. In 99 chalcogenide cells the electronic constant was a median 6% above that of a method in VASP, and the static one 9%. In cells 2, 3, 4, 5 and 6, the program warned that the k-points may be too few for this response.", "electronic_dielectric_constant": 12.5, "static_dielectric_constant": 17.5, "mean_born_charges_e": {"As": 0.31, "Ge": 2.11, "Se": -1.7, "Te": -0.98}}, "run_times": ["r²SCAN+rVV10 relaxation, perturbation theory with a field and Allen–Feldman sums in our DFT code, 6 runs (100 atoms): 1,027 to 1,321 s each on 16 vCPUs (AMD EPYC, Intel Xeon).", "r²SCAN+rVV10 relaxation, perturbation theory and Allen–Feldman sums in our DFT code (100 atoms): 935 s on 16 vCPUs (AMD EPYC)."]}